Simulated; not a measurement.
{"formula": "Na3La2SmS6", "space_group": "C2/m", "property": "effective masses", "method": {"name": "r²SCAN+rVV10 without spin–orbit coupling or phonons, as the bare bands' conductivity masses, averaged over each edge's carriers at 300 K", "program": "Our DFT code and BoltzTraP2 26.3.1", "known_error": "We have no test with 4f electrons in the core, and in our tests against HSE06 with spin–orbit coupling, r²SCAN's mean masses were 8% off for the electrons of 12 semiconductors and 13% off for the holes of nine, which were mostly too light."}, "notes": ["A carrier's mass is the harmonic mean over directions.", "The distance to the next band is the least at one k-point, among the states within 0.1 eV of the edge.", "Real 4f levels, which are left out, can lie within the gap, and then take the place of a band edge.", "Coordinates of k are in the reciprocal axes of the conventional cell.", "The remaining notes are on the crystal's structure and ground state.", "Sm is calculated as trivalent, with its 4f electrons held in the core, so their moment and levels are left out. Its PAW file is pslibrary's, regenerated with an added f projector that was set by agreement with VASP.", "Sm's empty 4f level may really lie below the conduction band, and narrow the gap.", "The gap in r²SCAN+rVV10 is usually too narrow, unless a real 4f level lies inside it."], "structure": {"cell": {"a": 7.194, "b": 12.465, "c": 6.987, "beta": 110.08}, "sites": [["Na", "2a", 0, 0, 0], ["Na", "4g", 0, 0.3342, 0], ["La", "4h", 0, 0.1668, 0.5], ["Sm", "2d", 0, 0.5, 0.5], ["S", "4i", 0.2529, 0, 0.7365], ["S", "8j", 0.2423, 0.3371, 0.7382]], "relaxed_in": "r²SCAN+rVV10", "starting_structure": "a calculated one from the Alexandria database"}, "values": {"electron_mass_mₑ": 0.62, "electron_masses_by_direction_mₑ": {"along b": 0.6, "at 5° from the normal to the bc plane": 0.61, "at 5° from c": 0.65}, "electron_density_of_states_mass_mₑ": 1.4, "effective_density_of_conduction_states_at_300_K_per_cm3": 4.2e+19, "conduction_bottom_at": "zone-boundary point k = (0, 1, 0)", "distance_to_the_next_conduction_band_eV": 0.32, "hole_mass_mₑ": 1.6, "hole_masses_by_direction_mₑ": {"normal to the ab plane": 0.99, "along a": 2.3, "along b": 2.3}, "hole_density_of_states_mass_mₑ": 4.8, "effective_density_of_valence_states_at_300_K_per_cm3": 2.6e+20, "valence_top_at": "near k = (0, 0.41, 0)", "distance_to_the_next_valence_band_eV": 0.0}, "ground_state": {"method": "r²SCAN+rVV10", "program": "our DFT code", "energy_above_hull_meV_per_atom": 2, "magnetic_order_without_4f_moments": "none"}, "run_times": {"this_property": ["Our DFT code, r²SCAN+rVV10 single point with band energies, 6 runs (12 atoms, 36 k-points): from 11 s (bands at 64 k-points) to 34 s (bands at 320 k-points) on 16 vCPUs (Intel Xeon), summing to 2.0 min.", "Our DFT code, r²SCAN+rVV10 single point with band energies (12 atoms, 36 k-points, bands at 1 k-point): 13 s on 4 vCPUs (Intel Xeon).", "BoltzTraP2, band interpolation and Boltzmann transport (12 atoms, 9 bands, 675 irreducible k-points): 26 s on 4 vCPUs (AMD EPYC).", "Together these used 34 vCPU-minutes."]}}